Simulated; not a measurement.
{"formula": "La2Pd4Zn3Ga", "space_group": "P-4m2", "property": "orbital make-up of the electronic states", "method": {"name": "r²SCAN, with Löwdin's projections of the states", "program": "our DFT code", "known_error": "In our tests on 61 crystals, our DFT code and VASP agreed within 0.05 eV on a centre and 1 point on a share nine times in ten, but another choice of orbitals often changes a share by 10 to 60% of itself, and typically moves a centre by 0.1 eV, or by 0.3 for an early metal's d and 0.7 for a metal's p."}, "notes": ["Our DFT code projects the states on free atoms' orbitals, made orthogonal by Löwdin's method, and our own script averages over energy, so counts and shares are approximate.", "A shell's centre is the mean energy of the middle 80% of its filled states, over all its element's atoms, and its marks are the means around their 10% and 90% points. Its count includes its share of the bonds, so a formally empty shell has one too.", "In our tests against measurement (in arXiv:1505.05245 and arXiv:2007.11150), r²SCAN put the d states of Zn and Cd 1.6 to 3.2 eV too high.", "Energies are from the Fermi level, and states are counted down to −12 eV, or −17 for La 5d, Zn 3d, Ga 4s and Ga 4p. A shell may have gaps between its marks, so its centre is a mean and needn't be a level. Weight in a distant band can pull a mark far out, and the centre too.", "Densities of states are of both spins, and are converged to about 5%, except beside narrow peaks and in dips. Those at the Fermi level are averaged over about 0.1 eV, so beside a steep edge they take in its tail.", "The rest of the states lies in shells that aren't named, such as most elements' outer s, or in no orbital, as between the atoms. Most metals' empty p shells aren't projected on, so their neighbours' counts and shares take in part of that weight.", "The d shell of La is wide enough to take in part of the neighbours' states, so its weight in the filled states and at the Fermi level can be too high.", "The f shell of La is empty in the free atom, so its count is mixed in from other states, and its weight in the filled states and at the Fermi level depends much on the projection."], "values": {"filled_shells": {"La 5d": {"electrons_per_atom": 2.2, "centre_eV": -2.48, "lower_mark_eV": -6.0, "upper_mark_eV": -0.2}, "La 4f": {"electrons_per_atom": 0.2, "centre_eV": -1.9, "lower_mark_eV": -4.8, "upper_mark_eV": -0.2}, "Pd 4d": {"electrons_per_atom": 9.4, "centre_eV": -3.3, "lower_mark_eV": -4.8, "upper_mark_eV": -2.2}, "Zn 3d": {"electrons_per_atom": 10.0, "centre_eV": -7.35, "lower_mark_eV": -7.5, "upper_mark_eV": -7.0}, "Ga 4s": {"electrons_per_atom": 1.3, "centre_eV": -6.42, "lower_mark_eV": -8.3, "upper_mark_eV": -1.5}, "Ga 4p": {"electrons_per_atom": 2.3, "centre_eV": -2.78, "lower_mark_eV": -5.9, "upper_mark_eV": -0.3}}, "states_at_the_fermi_level_per_eV_per_atom": 0.54, "mean_states_per_eV_per_atom_in_ranges_from_the_fermi_level": {"−1.5 to 0 eV": 0.39, "−0.3 to 0 eV": 0.53, "0 to 0.3 eV": 0.61, "0 to 1.5 eV": 0.63}, "shares_at_the_fermi_level_percent": {"La 5d": 37, "Ga 4p": 16, "Pd 4d": 14, "La 4f": 4, "Ga 4s": 1, "Zn 3d": 1, "the rest": 27}, "states_at_the_fermi_level_per_eV_per_atom_of_its_element": {"La 5d": 1.0, "La 4f": 0.11, "Pd 4d": 0.2, "Zn 3d": 0.01, "Ga 4s": 0.053, "Ga 4p": 0.89}}, "structure": {"cell": {"a": 4.319, "c": 10.378}, "sites": [["La", "2g", 0, 0.5, 0.2477], ["Pd", "1a", 0, 0, 0], ["Pd", "1b", 0.5, 0.5, 0], ["Pd", "2g", 0, 0.5, 0.6304], ["Zn", "1c", 0.5, 0.5, 0.5], ["Zn", "2g", 0, 0.5, 0.8725], ["Ga", "1d", 0, 0, 0.5]], "relaxed_in": "r²SCAN", "starting_structure": "a calculated one from the Alexandria database"}, "ground_state": {"method": "r²SCAN", "program": "our DFT code", "energy_above_hull_meV_per_atom": 29, "magnetic_order": "none"}, "notes_on_the_results": {"notes": ["Within 1.5 eV of the Fermi level the density of states, per eV and atom and averaged over about 0.1 eV, is highest (0.78) at +0.60 eV. Within 1.5 eV of the Fermi level it is lowest (0.26) at −1.25 eV."]}, "run_times": {"this_property": ["Our DFT code, r²SCAN single point with density of states (10 atoms, 256 k-points, 1,575-point k-mesh for the density of states): 21 s on 16 vCPUs (AMD EPYC)."]}}